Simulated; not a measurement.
{"formula": "CuInSeS", "space_group": "I2_12_12_1", "property": "vacancy", "of": {"defect": "S vacancy", "charge": 0}, "method": {"name": "r²SCAN supercell, relaxed in a fixed cell", "program": "dft", "known_error": "In 25 pure metals the vacancy's energy was 0.3 eV from the measured one on average and up to 1.1 eV off, and five vacancies other than O's in compounds with a gap were 0.2 to 1.1 eV too low; no alloy or metallic compound was checked, and of magnetic compounds only two oxides, whose O vacancies were 0.3 and 0.9 eV too high."}, "notes": ["It is in a supercell of 64 atoms that repeats every 11.3 Å.", "In the compound the chemical potential of S is at most its element's, and wherever it is lower, the vacancy costs less by as much.", "Only the neutral defect was calculated, though in a crystal with a gap a charged one may cost less.", "The remaining notes are on the crystal's structure and ground state.", "r²SCAN puts Cu's and Ag's filled d levels too high, so such a compound's gap is typically 0.6 to 1.1 eV too narrow, and can close."], "values": {"formation_energy_with_its_atom_put_in_its_element_eV": 2.3, "the_same_with_no_atom_moved_eV": 3.5, "element_as": "orthorhombic S₈ (space group Fddd)", "change_of_net_moment_muB": 0.0}, "structure": {"cell": {"a": 5.654, "b": 5.663, "c": 11.411}, "sites": [["Cu", "4c", 0, 0.25, 0.1399], ["In", "4c", 0, 0.25, 0.6274], ["Se", "4b", 0.25, 0.464, 0], ["S", "4a", 0.2276, 0, 0.25]], "relaxed_in": "r²SCAN", "starting_structure": "a calculated one from the Materials Project"}, "ground_state": {"method": "r²SCAN", "program": "dft", "energy_above_hull_meV_per_atom": 5, "magnetic_order": "none"}, "notes_on_the_results": {"notes": ["Relaxing moves the nearest atoms: 2 Cu by 0.67 Å outwards; 2 In by 0.43 Å inwards. The distances that shorten by 0.4 Å or more, to under 3.6 Å, are 1 In–In from 3.98 to 2.99 Å and 2 Cu–In from 4.00 to 3.49 Å.", "The crystal's gap in r²SCAN is 0.20 eV, and the vacancy leaves no level deep in it, and no free electrons or holes. Its filled levels lie in the valence band or near it, so any electrons that it frees lie that low, which doesn't rule out a deep donor.", "A learned potential (PET-OMat) gave DFT its first guess. It also pushed the atoms around this vacancy to look for other minima, and the lowest that it reached in that way led DFT to the same energy as another starting structure. From the undistorted crystal, DFT reached the same energy."]}, "run_times": {"this_property": ["The learned potential PET-OMat, relaxations of a supercell with a vacancy (63 atoms, 1 defect position): 31 s on 16 vCPUs (AMD EPYC).", "r²SCAN relaxation in a fixed cell, 4 runs (6 k-points): from 53 s (63 atoms, 5 steps) to 1.8 min (63 atoms, 9 steps) on 16 vCPUs (Intel Xeon), summing to 4.6 min.", "r²SCAN single point, 8 runs (63 atoms): from 24 s (6 k-points) to 1.9 min (36 k-points) on 16 vCPUs (Intel Xeon), summing to 9.7 min.", "r²SCAN single point, 2 runs (8 atoms): 21 s (48 k-points) and 47 s (288 k-points) on 4 vCPUs (Intel Xeon).", "Together these used 4.0 vCPU-hours.", "Its runs, timed or not, include those on the perfect crystal, but not any shared ones behind its element's energy."]}}